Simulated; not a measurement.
{"material": "amorphous Co₆₆B₂₃P₁₁", "nominal_atomic_percent": {"B": 23.0, "Co": 66.0, "P": 11.0}, "how_its_cells_were_made": "The learned potential PET-OMat-S 1.0 cooled 4 melts of about 100 atoms (starting temperature 2400 to 2600 K) at 66 to 72 K/ps, with its pressure corrected to DFT's, to 45% of their starting temperature, and then to 300 K in a few ps. VASP, in r²SCAN at one k-point, with collinear spin from a ferromagnetic start, then relaxed each glass's atoms and volume at 0 K. So fast a quench leaves more disorder than a real glass has, and the composition may really crystallise or unmix.", "cell": "Number 1 of 4. One cell's values scatter about the glass's.", "atoms_in_the_cell": {"B": 23, "Co": 66, "P": 11}, "structure": {"method": "A learned potential's quench, relaxed in r²SCAN by VASP.", "cubic_cell_side_angstrom": 9.859, "positions_angstrom": {"B": [[7.98, 4.01, 7.17], [8.87, 6.65, 8.52], [8.78, 9.75, 8.85], [0.88, 9.48, 3.41], [2.74, 5.61, 0.02], [1.1, 4.28, 8.02], [3.97, 4.57, 7.17], [4.92, 8.58, 5.26], [5.98, 7.14, 8.06], [7.74, 9.22, 6.15], [4.18, 7.38, 8.05], [5.06, 3.74, 8.56], [5.6, 5.54, 0.98], [0.36, 3.18, 2.07], [3.31, 8.93, 4.63], [3.17, 5.81, 5.69], [8.68, 1.71, 9.12], [3.8, 9.11, 8.17], [7.31, 4.11, 3.34], [6.95, 1.76, 0.38], [9.23, 6.03, 4.94], [6.56, 4.74, 8.6], [9.3, 9.2, 2.48]], "Co": [[4.78, 9.14, 3.31], [3.78, 3.08, 3.03], [9.15, 7.75, 5.95], [1.67, 1.65, 6.33], [7.79, 8.27, 7.92], [8.61, 2.59, 3.47], [6.15, 2.81, 4.46], [2.51, 5.95, 7.62], [6.73, 7.67, 5.14], [0.34, 1.18, 2.25], [5.1, 8.34, 9.57], [2.65, 0.7, 3.54], [7.45, 8.72, 2.91], [8.2, 4.33, 5.2], [7.45, 4.93, 1.5], [4.98, 6.25, 6.56], [9.78, 5.45, 6.91], [1.97, 9.61, 7.72], [2.05, 4.31, 1.56], [0.06, 4.92, 3.35], [6.98, 6.49, 9.6], [8.47, 0.24, 0.89], [8.91, 7.38, 1.24], [3.69, 6.19, 1.68], [1.39, 2.95, 3.86], [2.42, 7.93, 3.25], [1.35, 6.47, 5.22], [7.63, 1.99, 6.17], [0.78, 5.87, 9.32], [1.95, 4.06, 6.13], [4.37, 6.82, 4.21], [7.45, 5.99, 7.09], [9.43, 0.25, 7.01], [4.87, 1.98, 9.59], [2.95, 3.91, 8.88], [5.83, 7.25, 2.03], [0.66, 0.83, 9.41], [6.01, 0.34, 1.41], [3.22, 7.9, 6.36], [2.64, 7.6, 9.51], [4.39, 3.92, 0.94], [5.5, 8.84, 7.15], [9.55, 2.87, 7.47], [4.68, 5.69, 9.04], [9.8, 7.61, 3.58], [8.88, 0.15, 4.53], [2.23, 2.03, 1.25], [3.97, 2.57, 7.13], [4.3, 4.28, 5.09], [6.03, 3.98, 6.69], [7.74, 6.19, 3.47], [3.17, 0.11, 0.06], [6.78, 0.36, 8.82], [1.34, 9.16, 5.31], [8.49, 2.83, 0.96], [1.27, 6.53, 1.74], [2.6, 5.26, 3.64], [0.22, 8.27, 8.99], [3.81, 0.39, 5.99], [0.68, 3.23, 9.68], [6.29, 0.22, 5.14], [6.26, 2.73, 2.05], [1.17, 8.93, 1.34], [7.06, 2.78, 8.54], [8.56, 4.66, 9.0], [5.44, 4.92, 2.94]], "P": [[9.7, 2.12, 5.34], [6.27, 5.44, 4.96], [4.15, 1.22, 1.91], [7.1, 8.47, 0.59], [2.49, 1.79, 8.63], [7.01, 1.0, 3.3], [5.71, 1.28, 7.05], [9.59, 4.99, 1.14], [3.29, 2.31, 5.01], [1.12, 7.63, 7.17], [3.74, 8.35, 1.5]]}}, "density": {"method": "The volume that VASP's r²SCAN gave after the learned potential's quench.", "known_error": "Against 31 measured amorphous metals it was 3% high on average, and its root-mean-square error in a change was 9%.", "g_per_cm3": 7.76}}